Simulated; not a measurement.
{"material": "amorphous Dy₀.₆Ga₀.₄O₁.₅ on Si", "family": "amorphous insulators on silicon, germanium and other cubic channels", "design": {"channel": "Si", "host": "Dy", "guest": "Ga", "share": 0.4, "nitrogen": 0}, "what": "one periodic stack of amorphous Dy₀.₆Ga₀.₄O₁.₅ and Si(001), with two interfaces", "formula": "Dy29Ga19O88Si88", "method": "A stack is periodic, with two abrupt interfaces on Si(001), and has no native oxide, interlayer, hydrogen or fixed charge. The insulator has just enough extra anions to take the electrons of the faces' cut bonds. The insulator was melted and quenched between the faces by the learned potential PET-MAD, with every mass set to 25 u, under restraints that keep the channel whole, its back bonds free of anions, the anions apart and the film unpolarised. Then r²SCAN relaxed it for up to about eight steps at one k-point, with the channel's inner planes held, and lined up the two sides by the potentials at their atoms. The insulator's edges are medians over 6 cells of the glass alone, which PET-MAD quenched and r²SCAN relaxed. They are from PBE0 with 1/ε∞ of exact exchange, in one snapshot of PET-MAD's zero-point and 300 K vibrations. The channel's edges are HSE06's at r²SCAN's lattice, with the valence edge raised as spin–orbit coupling raises r²SCAN's. The code is our DFT code, but for the channel's lattice and spin–orbit shift and the glass's ε∞, which are VASP's.", "check_against_measurements": {"summary": "This method failed its check, against internal photoemission from one group on 12 channels and photoemission from seven groups on silicon. Between channels, a change in the insulator's conduction edge over the channel's valence edge was 0.68 eV off (root mean square), where 0.5 was allowed and predicting no change gives 0.70. A change of insulator was 0.69 eV off for electrons, against 0.64, and 0.87 for holes, against 0.92. Without silica, both were about twice as far off as predicting no change. Against internal photoemission, the conduction edges of insulators other than silica lay 0.5 eV too low on silicon, on average, and 0.5 eV too high on germanium. Barriers for holes were 0.7 eV too high on average, and Al₂O₃'s and HfO₂'s on silicon 0.9 to 2.3 eV too high. Nine of the alloy channels weren't compared, SiGe among them. The channel's gap, which the barrier for electrons subtracts, is unchecked, as are the density, the permittivity and the bonds.", "properties": {}}, "known_limit": "Where our DFT code holds a lanthanide's 4f shell in the core, it uses pslibrary's PAW files with an added f projector. That projector was set by agreement with VASP, so a repeat in VASP isn't wholly independent.", "caveats": ["The potential feels no long-range field, and it sets where the ions near the interface end up, and so the interface's dipole. Melting eight pairs again in r²SCAN moved their mean barriers by up to 0.7 eV, and the standard errors leave that out.", "A stack has a gap if r²SCAN gives it over 0.3 eV at its one k-point. The others are averaged in, and the mean is unsound if they are the majority.", "The learned potential treated Dy as Y. DFT has Dy with its 4f shell in the core, so the edges leave out any 4f levels.", "By our own rule, a cell is partly crystallised if its cations' strongest Bragg peak is over half a perfect crystal's. Glassy ones have 0.15 to 0.4 of it, and some lie between.", "The hybrid's gaps of these glasses can miss those of real films by about 2 eV either way. Silica's is 9.9 eV against a measured 8.9 (Afanas'ev and Stesmans, 2000)."], "against_photoemission": "This very pair wasn't compared. This design may miss by another amount.", "this_stack": {"electron_barrier_ev": 1.448, "hole_barrier_ev": 2.773, "r2scan_gap_at_one_k_point_ev": 0.086}, "mean_of_all_stacks": {"electron_barrier_ev": 1.11, "hole_barrier_ev": 3.107, "percent_with_a_gap": 90.0}, "partly_crystallised": false, "strongest_bragg_peak_of_the_cations": 0.278, "mean_atom_of_the_channel_faces": {"bonds_to_insulator_anions": 2.0, "bonds_to_insulator_cations": 0.0, "bonds_along_the_face": 0.0, "share_with_under_four_bonds": 0.0}, "largest_force_left_ev_angstrom": 0.359, "quench_ps": 13.8, "structure_from_learned_potential": {"lattice_angstrom": [[10.88, 0.0, 0.0], [0.0, 10.88, 0.0], [0.0, 0.0, 32.095]], "sites_fractional": [["Si", 0.9904, 0.9736, 0.4272], ["Si", 0.2582, 0.2836, 0.426], ["Si", 0.0247, 0.5352, 0.4259], ["Si", 0.242, 0.7345, 0.4203], ["Si", 0.5211, 0.0402, 0.4336], ["Si", 0.7449, 0.2341, 0.4263], ["Si", 0.4768, 0.4793, 0.4217], ["Si", 0.7737, 0.7694, 0.4264], ["Si", 0.1193, 0.3831, 0.3822], ["Si", 0.3728, 0.1321, 0.3865], ["Si", 0.1298, 0.8776, 0.3811], ["Si", 0.3774, 0.6224, 0.3785], ["Si", 0.6293, 0.3727, 0.3833], ["Si", 0.8765, 0.116, 0.3834], ["Si", 0.6229, 0.8838, 0.3886], ["Si", 0.8753, 0.629, 0.3819], ["Si", 0.9983, 0.2485, 0.341], ["Si", 0.2549, 0.0048, 0.3407], ["Si", 0.0015, 0.7526, 0.339], ["Si", 0.2478, 0.4995, 0.3379], ["Si", 0.5011, 0.2496, 0.3406], ["Si", 0.7475, 0.9983, 0.3404], ["Si", 0.5047, 0.7556, 0.3411], ["Si", 0.7507, 0.5002, 0.3403], ["Si", 0.125, 0.125, 0.2966], ["Si", 0.375, 0.375, 0.2966], ["Si", 0.125, 0.625, 0.2966], ["Si", 0.375, 0.875, 0.2966], ["Si", 0.625, 0.125, 0.2966], ["Si", 0.875, 0.375, 0.2966], ["Si", 0.625, 0.625, 0.2966], ["Si", 0.875, 0.875, 0.2966], ["Si", 0.0, 0.0, 0.2542], ["Si", 0.25, 0.25, 0.2542], ["Si", 0.0, 0.5, 0.2542], ["Si", 0.25, 0.75, 0.2542], ["Si", 0.5, 0.0, 0.2542], ["Si", 0.75, 0.25, 0.2542], ["Si", 0.5, 0.5, 0.2542], ["Si", 0.75, 0.75, 0.2542], ["Si", 0.125, 0.375, 0.2119], ["Si", 0.375, 0.125, 0.2119], ["Si", 0.125, 0.875, 0.2119], ["Si", 0.375, 0.625, 0.2119], ["Si", 0.625, 0.375, 0.2119], ["Si", 0.875, 0.125, 0.2119], ["Si", 0.625, 0.875, 0.2119], ["Si", 0.875, 0.625, 0.2119], ["Si", 0.0, 0.25, 0.1695], ["Si", 0.25, 0.0, 0.1695], ["Si", 0.0, 0.75, 0.1695], ["Si", 0.25, 0.5, 0.1695], ["Si", 0.5, 0.25, 0.1695], ["Si", 0.75, 0.0, 0.1695], ["Si", 0.5, 0.75, 0.1695], ["Si", 0.75, 0.5, 0.1695], ["Si", 0.125, 0.125, 0.1271], ["Si", 0.375, 0.375, 0.1271], ["Si", 0.125, 0.625, 0.1271], ["Si", 0.375, 0.875, 0.1271], ["Si", 0.625, 0.125, 0.1271], ["Si", 0.875, 0.375, 0.1271], ["Si", 0.625, 0.625, 0.1271], ["Si", 0.875, 0.875, 0.1271], ["Si", 0.0041, 0.9982, 0.0832], ["Si", 0.2506, 0.2483, 0.0856], ["Si", 0.9967, 0.5074, 0.0854], ["Si", 0.2441, 0.753, 0.0825], ["Si", 0.5026, 0.0036, 0.0853], ["Si", 0.7463, 0.2495, 0.0841], ["Si", 0.4975, 0.5063, 0.0841], ["Si", 0.7499, 0.7492, 0.0837], ["Si", 0.1265, 0.3813, 0.0473], ["Si", 0.3809, 0.1297, 0.0429], ["Si", 0.1295, 0.8822, 0.0357], ["Si", 0.3684, 0.6275, 0.04], ["Si", 0.628, 0.386, 0.0426], ["Si", 0.8739, 0.1213, 0.0428], ["Si", 0.6322, 0.8853, 0.0429], ["Si", 0.8728, 0.6249, 0.0395], ["Si", 0.9867, 0.2702, 0.0076], ["Si", 0.2871, 0.9955, 0.9944], ["Si", 0.9838, 0.7628, 0.9963], ["Si", 0.2638, 0.472, 0.9987], ["Si", 0.4869, 0.2777, 0.0023], ["Si", 0.7805, 0.979, 0.9952], ["Si", 0.4842, 0.779, 0.0053], ["Si", 0.7742, 0.4738, 0.9948], ["O", 0.108, 0.706, 0.5333], ["O", 0.7013, 0.9223, 0.7599], ["O", 0.7473, 0.329, 0.6202], ["Dy", 0.8435, 0.0382, 0.7982], ["Dy", 0.7337, 0.9659, 0.6915], ["O", 0.4592, 0.9403, 0.8183], ["O", 0.9453, 0.5936, 0.6677], ["O", 0.4006, 0.6673, 0.7148], ["O", 0.5069, 0.5645, 0.8911], ["O", 0.3054, 0.9579, 0.6286], ["Ga", 0.1029, 0.5541, 0.9092], ["Dy", 0.0541, 0.4609, 0.5328], ["O", 0.231, 0.492, 0.6568], ["O", 0.1972, 0.2433, 0.4696], ["Ga", 0.244, 0.789, 0.5152], ["Dy", 0.7849, 0.4552, 0.6746], ["Ga", 0.9269, 0.2725, 0.8772], ["O", 0.4795, 0.3594, 0.6073], ["Ga", 0.7711, 0.6783, 0.8028], ["O", 0.2565, 0.1944, 0.5769], ["O", 0.9184, 0.9438, 0.8584], ["O", 0.4313, 0.008, 0.7355], ["O", 0.5282, 0.41, 0.8314], ["O", 0.8984, 0.8536, 0.4399], ["Ga", 0.902, 0.6312, 0.6031], ["Ga", 0.8862, 0.3817, 0.7929], ["Dy", 0.7634, 0.9393, 0.5807], ["O", 0.2235, 0.9661, 0.8562], ["O", 0.8515, 0.116, 0.733], ["O", 0.7228, 0.6967, 0.8902], ["Ga", 0.5582, 0.9917, 0.7753], ["Ga", 0.4033, 0.1721, 0.7142], ["Ga", 0.5993, 0.6319, 0.598], ["O", 0.7744, 0.3732, 0.7478], ["Ga", 0.0663, 0.4713, 0.6534], ["Dy", 0.6955, 0.4789, 0.8816], ["O", 0.5508, 0.1026, 0.887], ["Dy", 0.2629, 0.982, 0.7843], ["O", 0.8693, 0.5717, 0.5469], ["O", 0.1614, 0.7593, 0.6355], ["O", 0.0704, 0.2092, 0.9731], ["Dy", 0.9254, 0.2051, 0.6157], ["O", 0.3197, 0.1772, 0.8063], ["O", 0.0188, 0.6565, 0.8723], ["Ga", 0.5621, 0.1318, 0.5233], ["O", 0.2743, 0.0617, 0.9491], ["O", 0.9271, 0.902, 0.6922], ["Ga", 0.6638, 0.1624, 0.9242], ["O", 0.135, 0.6372, 0.4348], ["O", 0.3686, 0.3651, 0.9881], ["O", 0.5959, 0.5358, 0.5501], ["O", 0.391, 0.19, 0.6577], ["O", 0.2709, 0.7638, 0.7975], ["O", 0.9145, 0.7966, 0.5882], ["O", 0.5498, 0.045, 0.5743], ["Dy", 0.1129, 0.5952, 0.8149], ["O", 0.0239, 0.7005, 0.9523], ["O", 0.3056, 0.7923, 0.4621], ["O", 0.9786, 0.505, 0.4717], ["Dy", 0.2337, 0.3206, 0.7706], ["Dy", 0.4281, 0.466, 0.6652], ["O", 0.7287, 0.5085, 0.9495], ["Ga", 0.2783, 0.6551, 0.7518], ["O", 0.7079, 0.1969, 0.5395], ["Dy", 0.7454, 0.3985, 0.5536], ["O", 0.7429, 0.5948, 0.6248], ["O", 0.5575, 0.899, 0.6553], ["O", 0.3202, 0.5164, 0.786], ["Dy", 0.8935, 0.1262, 0.5111], ["O", 0.5246, 0.5466, 0.4622], ["Dy", 0.4901, 0.2166, 0.8353], ["O", 0.4142, 0.3348, 0.7336], ["O", 0.9554, 0.0492, 0.5729], ["O", 0.8767, 0.2341, 0.8227], ["O", 0.1968, 0.4871, 0.9537], ["O", 0.0377, 0.0297, 0.4708], ["O", 0.434, 0.2418, 0.5222], ["O", 0.4737, 0.025, 0.4831], ["Dy", 0.377, 0.8576, 0.6861], ["O", 0.0539, 0.4108, 0.7913], ["O", 0.5998, 0.4849, 0.6986], ["Ga", 0.3874, 0.4609, 0.8695], ["Dy", 0.0534, 0.0578, 0.7126], ["Ga", 0.5728, 0.7031, 0.9169], ["Dy", 0.3861, 0.9866, 0.8951], ["Dy", 0.2495, 0.6176, 0.5951], ["O", 0.1123, 0.6383, 0.7461], ["O", 0.0968, 0.0928, 0.6442], ["O", 0.7699, 0.0746, 0.6338], ["O", 0.9729, 0.3394, 0.6667], ["O", 0.3708, 0.3799, 0.4349], ["O", 0.2549, 0.4534, 0.5535], ["Ga", 0.2607, 0.1242, 0.6295], ["Dy", 0.4542, 0.8795, 0.5903], ["O", 0.225, 0.1619, 0.7282], ["O", 0.0491, 0.5331, 0.5987], ["O", 0.5608, 0.2267, 0.9635], ["O", 0.0552, 0.1607, 0.8828], ["O", 0.2316, 0.9393, 0.5431], ["Ga", 0.7132, 0.2171, 0.7395], ["Dy", 0.5298, 0.4927, 0.7633], ["O", 0.8219, 0.2729, 0.4663], ["O", 0.811, 0.5, 0.8263], ["O", 0.244, 0.5555, 0.8692], ["O", 0.7371, 0.0327, 0.951], ["Dy", 0.4398, 0.7357, 0.832], ["Dy", 0.2757, 0.1126, 0.5117], ["Dy", 0.1846, 0.2647, 0.9224], ["O", 0.8102, 0.937, 0.5173], ["O", 0.8825, 0.3686, 0.9917], ["Dy", 0.055, 0.7515, 0.6933], ["O", 0.0522, 0.0317, 0.79], ["O", 0.3545, 0.3046, 0.8859], ["O", 0.8777, 0.8668, 0.9795], ["Dy", 0.5523, 0.6798, 0.5074], ["O", 0.1923, 0.8984, 0.7195], ["O", 0.9393, 0.3047, 0.553], ["Dy", 0.5922, 0.1882, 0.6276], ["Ga", 0.068, 0.0229, 0.8502], ["Ga", 0.365, 0.3326, 0.566], ["O", 0.4615, 0.8103, 0.895], ["O", 0.377, 0.7314, 0.546], ["Dy", 0.8966, 0.7868, 0.9004], ["O", 0.5706, 0.7117, 0.9721], ["O", 0.7319, 0.7181, 0.4719], ["O", 0.4466, 0.6413, 0.6243], ["O", 0.388, 0.8823, 0.9851], ["O", 0.5932, 0.6563, 0.7982], ["Dy", 0.0967, 0.9189, 0.5971], ["O", 0.6085, 0.1641, 0.6988], ["O", 0.6334, 0.1386, 0.443], ["Dy", 0.9053, 0.7526, 0.5134], ["O", 0.0321, 0.3969, 0.8981], ["O", 0.7663, 0.2792, 0.8996], ["O", 0.6253, 0.7822, 0.5692], ["O", 0.6341, 0.1482, 0.7881]]}, "structure_after_r2scan": {"lattice_angstrom": [[10.88, 0.0, 0.0], [0.0, 10.88, 0.0], [0.0, 0.0, 32.095]], "sites_fractional": [["Si", 0.9896, 0.9713, 0.4238], ["Si", 0.2576, 0.2792, 0.4273], ["Si", 0.0229, 0.5337, 0.4259], ["Si", 0.2401, 0.7339, 0.4189], ["Si", 0.5203, 0.0332, 0.4325], ["Si", 0.7406, 0.2349, 0.4289], ["Si", 0.4734, 0.4769, 0.4195], ["Si", 0.7746, 0.7644, 0.4261], ["Si", 0.1174, 0.3789, 0.3831], ["Si", 0.3709, 0.1279, 0.3866], ["Si", 0.129, 0.8759, 0.3782], ["Si", 0.3754, 0.622, 0.3766], ["Si", 0.629, 0.3704, 0.3827], ["Si", 0.8746, 0.1201, 0.3835], ["Si", 0.6217, 0.8783, 0.3882], ["Si", 0.8738, 0.6246, 0.3811], ["Si", 0.9975, 0.2482, 0.3409], ["Si", 0.2546, 0.0046, 0.3399], ["Si", 0.9993, 0.7491, 0.3388], ["Si", 0.2447, 0.4966, 0.3385], ["Si", 0.4994, 0.2474, 0.3412], ["Si", 0.7465, 0.9982, 0.3414], ["Si", 0.5043, 0.7543, 0.3405], ["Si", 0.7491, 0.498, 0.3399], ["Si", 0.125, 0.125, 0.2966], ["Si", 0.375, 0.375, 0.2966], ["Si", 0.125, 0.625, 0.2966], ["Si", 0.375, 0.875, 0.2966], ["Si", 0.625, 0.125, 0.2966], ["Si", 0.875, 0.375, 0.2966], ["Si", 0.625, 0.625, 0.2966], ["Si", 0.875, 0.875, 0.2966], ["Si", 0.0, 0.0, 0.2542], ["Si", 0.25, 0.25, 0.2542], ["Si", 0.0, 0.5, 0.2542], ["Si", 0.25, 0.75, 0.2542], ["Si", 0.5, 0.0, 0.2542], ["Si", 0.75, 0.25, 0.2542], ["Si", 0.5, 0.5, 0.2542], ["Si", 0.75, 0.75, 0.2542], ["Si", 0.125, 0.375, 0.2119], ["Si", 0.375, 0.125, 0.2119], ["Si", 0.125, 0.875, 0.2119], ["Si", 0.375, 0.625, 0.2119], ["Si", 0.625, 0.375, 0.2119], ["Si", 0.875, 0.125, 0.2119], ["Si", 0.625, 0.875, 0.2119], ["Si", 0.875, 0.625, 0.2119], ["Si", 0.0, 0.25, 0.1695], ["Si", 0.25, 0.0, 0.1695], ["Si", 0.0, 0.75, 0.1695], ["Si", 0.25, 0.5, 0.1695], ["Si", 0.5, 0.25, 0.1695], ["Si", 0.75, 0.0, 0.1695], ["Si", 0.5, 0.75, 0.1695], ["Si", 0.75, 0.5, 0.1695], ["Si", 0.125, 0.125, 0.1271], ["Si", 0.375, 0.375, 0.1271], ["Si", 0.125, 0.625, 0.1271], ["Si", 0.375, 0.875, 0.1271], ["Si", 0.625, 0.125, 0.1271], ["Si", 0.875, 0.375, 0.1271], ["Si", 0.625, 0.625, 0.1271], ["Si", 0.875, 0.875, 0.1271], ["Si", 0.0035, 0.9983, 0.0841], ["Si", 0.2528, 0.2459, 0.0849], ["Si", 0.9984, 0.5048, 0.0856], ["Si", 0.2487, 0.7478, 0.0828], ["Si", 0.4992, 0.0036, 0.0854], ["Si", 0.7441, 0.2533, 0.0845], ["Si", 0.4993, 0.5041, 0.0829], ["Si", 0.751, 0.7451, 0.0845], ["Si", 0.1259, 0.3775, 0.0473], ["Si", 0.3807, 0.1264, 0.0398], ["Si", 0.1272, 0.8733, 0.0384], ["Si", 0.3683, 0.6211, 0.0379], ["Si", 0.6287, 0.385, 0.0395], ["Si", 0.8704, 0.124, 0.0453], ["Si", 0.6239, 0.8761, 0.0456], ["Si", 0.8754, 0.6215, 0.0397], ["Si", 0.9879, 0.2645, 0.0084], ["Si", 0.2802, 0.9763, 0.9984], ["Si", 0.9749, 0.7692, 0.9978], ["Si", 0.2549, 0.4678, 0.9973], ["Si", 0.4829, 0.2807, 0.999], ["Si", 0.7671, 0.9796, 0.0035], ["Si", 0.4893, 0.7686, 0.0026], ["Si", 0.7852, 0.4727, 0.9934], ["O", 0.117, 0.6845, 0.536], ["O", 0.6839, 0.9123, 0.7613], ["O", 0.7472, 0.2993, 0.6161], ["Dy", 0.85, 0.9877, 0.7985], ["Dy", 0.7278, 0.936, 0.6906], ["O", 0.4651, 0.9475, 0.8166], ["O", 0.947, 0.558, 0.6676], ["O", 0.3734, 0.6545, 0.7041], ["O", 0.4948, 0.4923, 0.9103], ["O", 0.2976, 0.9152, 0.6222], ["Ga", 0.1028, 0.4793, 0.9044], ["Dy", 0.0586, 0.4276, 0.5323], ["O", 0.2314, 0.4619, 0.6539], ["O", 0.1995, 0.2427, 0.4717], ["Ga", 0.2475, 0.7742, 0.515], ["Dy", 0.7845, 0.42, 0.6741], ["Ga", 0.9083, 0.2136, 0.8782], ["O", 0.4714, 0.3334, 0.6139], ["Ga", 0.7645, 0.614, 0.8066], ["O", 0.2525, 0.1709, 0.5758], ["O", 0.9143, 0.8674, 0.8562], ["O", 0.4142, 0.9985, 0.7342], ["O", 0.5127, 0.3615, 0.8395], ["O", 0.8948, 0.8555, 0.4345], ["Ga", 0.9027, 0.5969, 0.604], ["Ga", 0.8799, 0.3398, 0.7956], ["Dy", 0.7681, 0.911, 0.578], ["O", 0.2252, 0.9425, 0.8611], ["O", 0.8585, 0.0804, 0.7364], ["O", 0.6863, 0.6468, 0.878], ["Ga", 0.5482, 0.005, 0.7699], ["Ga", 0.3697, 0.1547, 0.7112], ["Ga", 0.6063, 0.5926, 0.596], ["O", 0.7813, 0.3415, 0.7471], ["Ga", 0.0676, 0.4364, 0.6526], ["Dy", 0.6775, 0.4254, 0.887], ["O", 0.5242, 0.0497, 0.8962], ["Dy", 0.2552, 0.959, 0.7851], ["O", 0.8705, 0.5347, 0.5471], ["O", 0.1463, 0.7262, 0.6346], ["O", 0.0732, 0.1977, 0.9754], ["Dy", 0.9228, 0.1736, 0.6135], ["O", 0.3028, 0.1544, 0.8044], ["O", 0.0107, 0.5879, 0.8731], ["Ga", 0.5597, 0.1002, 0.5265], ["O", 0.2486, 0.0203, 0.951], ["O", 0.9197, 0.8693, 0.6911], ["Ga", 0.6387, 0.1315, 0.9278], ["O", 0.1321, 0.6369, 0.4309], ["O", 0.3634, 0.3669, 0.9868], ["O", 0.6021, 0.5026, 0.547], ["O", 0.3907, 0.1265, 0.656], ["O", 0.3049, 0.7512, 0.7917], ["O", 0.912, 0.7607, 0.5857], ["O", 0.5511, 0.0093, 0.5756], ["Dy", 0.1169, 0.5567, 0.814], ["O", 0.9976, 0.7225, 0.9512], ["O", 0.2986, 0.7914, 0.4607], ["O", 0.9824, 0.5133, 0.4735], ["Dy", 0.2243, 0.3007, 0.77], ["Dy", 0.4288, 0.4648, 0.6694], ["O", 0.756, 0.5134, 0.946], ["Ga", 0.2855, 0.6294, 0.7507], ["O", 0.7134, 0.1521, 0.5387], ["Dy", 0.7498, 0.3597, 0.5476], ["O", 0.744, 0.5638, 0.6262], ["O", 0.5533, 0.8714, 0.6577], ["O", 0.3107, 0.4875, 0.7815], ["Dy", 0.8966, 0.094, 0.5107], ["O", 0.5231, 0.5482, 0.4585], ["Dy", 0.4625, 0.1632, 0.8424], ["O", 0.4005, 0.3118, 0.7292], ["O", 0.953, 0.0181, 0.5709], ["O", 0.8716, 0.1851, 0.8217], ["O", 0.1808, 0.4949, 0.9547], ["O", 0.0422, 0.0286, 0.4662], ["O", 0.4398, 0.2184, 0.5267], ["O", 0.474, 0.0122, 0.4815], ["Dy", 0.3628, 0.8492, 0.6862], ["O", 0.043, 0.3829, 0.7917], ["O", 0.6027, 0.4473, 0.7018], ["Ga", 0.3826, 0.4102, 0.8778], ["Dy", 0.0449, 0.0308, 0.7079], ["Ga", 0.5485, 0.6512, 0.9136], ["Dy", 0.3745, 0.9215, 0.9064], ["Dy", 0.2465, 0.5917, 0.595], ["O", 0.1152, 0.6259, 0.7495], ["O", 0.0938, 0.0564, 0.6405], ["O", 0.772, 0.042, 0.6322], ["O", 0.9719, 0.3038, 0.6649], ["O", 0.3693, 0.3775, 0.4335], ["O", 0.2572, 0.428, 0.5534], ["Ga", 0.2574, 0.0835, 0.6248], ["Dy", 0.4682, 0.8384, 0.5951], ["O", 0.2016, 0.149, 0.7256], ["O", 0.049, 0.4983, 0.5973], ["O", 0.5535, 0.2473, 0.9565], ["O", 0.0162, 0.0861, 0.8874], ["O", 0.2117, 0.9257, 0.5376], ["Ga", 0.7242, 0.1849, 0.7392], ["Dy", 0.553, 0.4127, 0.7689], ["O", 0.8042, 0.2755, 0.4716], ["O", 0.7793, 0.4403, 0.8274], ["O", 0.2353, 0.4858, 0.866], ["O", 0.7159, 0.0201, 0.9589], ["Dy", 0.4818, 0.743, 0.8197], ["Dy", 0.2754, 0.0971, 0.511], ["Dy", 0.1663, 0.183, 0.9185], ["O", 0.8228, 0.9029, 0.5149], ["O", 0.8878, 0.3625, 0.9893], ["Dy", 0.0506, 0.7216, 0.6938], ["O", 0.051, 0.9791, 0.7945], ["O", 0.3367, 0.2515, 0.8899], ["O", 0.8696, 0.8757, 0.9934], ["Dy", 0.5618, 0.6602, 0.5088], ["O", 0.182, 0.8832, 0.7183], ["O", 0.9445, 0.2707, 0.55], ["Dy", 0.5924, 0.1592, 0.6291], ["Ga", 0.0593, 0.9555, 0.8543], ["Ga", 0.3653, 0.3093, 0.5703], ["O", 0.4383, 0.7462, 0.8847], ["O", 0.3839, 0.7171, 0.5433], ["Dy", 0.8765, 0.711, 0.8976], ["O", 0.5706, 0.7217, 0.9638], ["O", 0.7387, 0.7025, 0.4703], ["O", 0.4517, 0.6158, 0.6199], ["O", 0.3878, 0.8709, 0.9825], ["O", 0.5931, 0.5986, 0.7908], ["Dy", 0.0921, 0.8821, 0.5936], ["O", 0.6315, 0.1305, 0.6959], ["O", 0.6311, 0.1331, 0.4394], ["Dy", 0.9118, 0.7096, 0.5147], ["O", 0.0263, 0.3282, 0.896], ["O", 0.7489, 0.2321, 0.8984], ["O", 0.6373, 0.7477, 0.569], ["O", 0.6053, 0.1633, 0.7833]]}, "definitions": "The barrier for holes is the channel's valence edge less the insulator's, and that for electrons is the insulator's conduction edge less the channel's. By our own rule, the glass's valence edge passes over one filled level for every 20 anions, which in oxides usually puts it 0.2 to 0.7 eV under the highest, and with nitrogen can put it further. Its conduction edge passes over up to as many empty levels that are spread over fewer than ten atoms.", "run_times": ["r²SCAN and HSE06 on the channel's crystal in our DFT code (8 atoms): 26 s on 16 vCPUs (Intel Xeon).", "melt, quench and vibrations of the glass with PET-MAD, 6 runs (105 atoms): 1,174 to 2,427 s each on 4 vCPUs (AMD EPYC, Intel Xeon).", "r²SCAN relaxation of the glass in our DFT code, 6 runs (105 atoms): 135 to 325 s each on 16 vCPUs (AMD EPYC, Intel Xeon).", "levels of the glass in our DFT code, once with HSE06 and twice with dielectric-dependent PBE0, 6 runs (105 atoms): 336 to 485 s each on 16 vCPUs (AMD EPYC, Intel Xeon).", "melt and quench of the insulator on the channel with PET-MAD, 10 runs (224 atoms): 1,111 to 2,996 s each on 16 vCPUs (AMD EPYC).", "r²SCAN relaxation of the stack in our DFT code, 10 runs (224 atoms): 106 to 343 s each on 16 vCPUs (AMD EPYC, Intel Xeon)."]}